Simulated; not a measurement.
{"formula": "NaN3", "space_group": "R-3m", "property": "elastic stiffness", "method": {"name": "r²SCAN, from the stresses under strains of about 1% with the atoms relaxed, at 0 K", "program": "our DFT code", "known_error": "In our tests of r²SCAN on semiconductors and insulators without moments, the bulk modulus was typically 6% from the measured one (167 crystals), and the shear modulus 4%, mostly too high (57)."}, "notes": ["The constants are the independent ones, in Voigt's notation, with x along a and y in the plane of a and b.", "The remaining notes are on the crystal's structure and ground state.", "r²SCAN makes azides too stable beside N₂. So an azide can seem stable though the real one would release energy by giving off N₂.", "The gap in r²SCAN is typically 20 to 30% too narrow, by our tests."], "structure": {"cell": {"a": 3.61, "c": 15.253}, "sites": [["Na", "3a", 0, 0, 0], ["N", "3b", 0, 0, 0.5], ["N", "6c", 0, 0, 0.4231]], "relaxed_in": "r²SCAN", "starting_structure": "a calculated one from the Materials Project"}, "values": {"bulk_modulus_GPa": null, "shear_modulus_GPa": null, "young_modulus_GPa": null, "poisson_ratio": null, "elastically_stable": false, "elastic_constants_GPa": {"C11": 37.8, "C12": 14.0, "C13": 21.8, "C33": 104, "C44": -6.3, "C14": -0.4}, "density_g_per_cm3": 1.88}, "measured": ["Measured: density 1.846 g/cm³ (hexagonal, 293 K).", "Measured: density 1.846 g/cm³ (F5_1, trigonal).", "Measured: density 1.85 g/cm³ (298 K)."], "ground_state": {"method": "r²SCAN", "program": "our DFT code", "energy_above_hull_meV_per_atom": 0, "magnetic_order": "none"}, "repeats": [{"of": "small strains", "report": ["Where the record gives no value, any figure that this repeat has for it isn't a value either.", "VASP relaxed and strained the crystal again, in r²SCAN.", "Elastic constants in GPa (atoms relaxed under strains of about 1%, x along a and y in the plane of a and b): C₁₁ = 38.4, C₁₂ = 14.2, C₁₃ = 22.2, C₃₃ = 107, C₄₄ = −7.4, C₁₄ = 0.1.", "The crystal is mechanically unstable, and has no moduli: the strain ε₄ lowers its energy.", "In our tests in r²SCAN, its moduli then differed from our DFT code's by 3 to 7%."], "run_times": {"this_calculation": ["The learned potential PET-OMat, finite-difference Hessian to precondition DFT's relaxation, 5 runs (4 atoms): 7 to 10 s each on 4 vCPUs (AMD EPYC), summing to 41 s."]}}], "notes_on_the_results": {"notes": ["The crystal is mechanically unstable, and has no moduli: the strain ε₄ lowers its energy.", "The remaining notes are on the crystal's structure and ground state.", "The crystal's relaxation began in space group R3m with 4 atoms in the primitive cell, and ended within 0.03 Å of the higher symmetry of space group R-3m."]}, "run_times": {"this_property": ["Our DFT code, r²SCAN relaxation in a fixed cell for the elastic constants, 5 runs (4 atoms, 320 k-points): from 5 s (1 step) to 12 s (5 steps) on 4 vCPUs (AMD EPYC), summing to 49 s."]}}